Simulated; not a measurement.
{"formula": "CaCoFeF6", "space_group": "P4_2nm", "property": "orbital make-up of the electronic states", "method": {"name": "r²SCAN+U (U = 2.3 eV on Co and 2.5 eV on Fe), with Löwdin's projections of the states", "program": "our DFT code", "known_error": "In our tests on eleven compounds of Cr to Ni, VASP's U, which acts on other orbitals than our DFT code's, gave the d states 1 to 9 points more of the valence edge, in one made the lowest empty state another band's, and moved the d states' centre up by up to 0.4 eV and the anion's p down by up to 0.6 in the five where those were compared, while another choice of orbitals often changes a share by 10 to 60% of itself."}, "notes": ["Our DFT code projects the states on free atoms' orbitals, made orthogonal by Löwdin's method, and our own script averages over energy, so counts and shares are approximate.", "A shell's centre is the mean energy of the middle 80% of its filled states, over all its element's atoms, and its marks are the means around their 10% and 90% points. Its count includes its share of the bonds, so a formally empty shell has one too.", "What a shell has below the lowest energy that is counted, as in the 2s bands of N, O and F, is left out, so its count can be short.", "Energies are from the valence-band top, and states are counted down to −12 eV. A shell may have gaps between its marks, so its centre is a mean and needn't be a level. Weight in a distant band can pull a mark far out, and the centre too.", "The U lowers the filled states of the shell that it acts on and raises the empty ones, so these figures depend on its size.", "The shares of the highest filled and the lowest empty state are means over any states that are degenerate with them. Those within 0.3 eV can differ, since a flatter band nearby can outweigh that state.", "The rest of the states lies in shells that aren't named, such as most elements' outer s, or in no orbital, as between the atoms. Most metals' empty p shells aren't projected on, so their neighbours' counts and shares take in part of that weight.", "The empty d shell of Ca is projected on for the shares, and not for the counts.", "The d shell of Ca is wide enough to take in part of the neighbours' states, so its weight in the filled states can be too high.", "The remaining notes are on the crystal's structure and ground state.", "In our tests on five chlorides and bromides, the gap in r²SCAN with a U was up to 1.5 eV too narrow. We have tested no fluoride, whose gap may be several eV too narrow.", "r²SCAN+U can choose the wrong magnetic order, or give one to a crystal that really has none."], "caution": "The crystal's structure or ground state is in some doubt; see the notes after the results.", "values": {"filled_shells": {"Co 3d": {"electrons_per_atom": 7.1, "centre_eV": -3.41, "lower_mark_eV": -6.5, "upper_mark_eV": -1.4}, "Fe 3d": {"electrons_per_atom": 6.1, "centre_eV": -3.29, "lower_mark_eV": -6.4, "upper_mark_eV": -0.3}, "F 2p": {"electrons_per_atom": 5.8, "centre_eV": -5.1, "lower_mark_eV": -6.6, "upper_mark_eV": -3.5}}, "shares_within_0.3_eV_of_the_valence_band_top_percent": {"Fe 3d": 93, "F 2p": 5, "the rest": 1}, "shares_within_0.3_eV_of_the_conduction_band_bottom_percent": {"Co 3d": 97, "F 2p": 3}, "shares_of_the_highest_filled_state_percent": {"Fe 3d": 92, "F 2p": 6, "Co 3d": 1, "the rest": 1}, "shares_of_the_lowest_empty_state_percent": {"Co 3d": 97, "F 2p": 3}, "other_spins_edge_below_the_valence_band_top_eV": 1.28, "other_spins_edge_above_the_conduction_band_bottom_eV": 0.66, "top_and_bottom_have_opposite_spins": true}, "structure": {"cell": {"a": 4.874, "c": 9.98}, "sites": [["Ca", "2a", 0, 0, 0], ["Co", "2a", 0, 0, 0.3327], ["Fe", "2a", 0, 0, 0.6671], ["F", "4c", 0.1811, 0.1811, 0.4968], ["F", "4c", 0.2054, 0.2054, 0.1775], ["F", "4c", 0.2071, 0.2071, 0.8261]], "relaxed_in": "r²SCAN+U (U = 2.3 eV on Co and 2.5 eV on Fe)", "starting_structure": "a calculated one from the Alexandria database"}, "ground_state": {"method": "r²SCAN+U", "program": "our DFT code", "energy_above_hull_meV_per_atom": 41, "magnetic_order": "ferrimagnetic"}, "notes_on_the_results": {"notes": ["The remaining notes are on the crystal's structure and ground state.", "The electrons with a U may settle in several states, and this is the lowest that a search found in this cell."]}, "run_times": {"this_property": ["Our DFT code, r²SCAN+U single point with density of states, 2 runs (18 atoms, 75 k-points, 864-point k-mesh for the density of states, spin-polarised): 45 to 70 s each on 16 vCPUs (AMD EPYC).", "Of these, the runs added for the analysis of the shells (methods run: r²SCAN+U) used 19 vCPU-minutes.", "Of these, the runs added for the analysis of the band edges (methods run: r²SCAN+U) used 12 vCPU-minutes.", "A calculation may also rest on runs that weren't added for it."]}}